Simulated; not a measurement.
{"formula": "NaLi3Th2Se6", "space_group": "C2/m", "property": "Bader charges", "method": {"name": "r²SCAN, with Bader's analysis of the density", "program": "our DFT code", "known_error": "In our tests on over 100 crystals, our DFT code's and VASP's mean charges of an element differed by 0.01 e in the median, and by about 0.3 e at most, in perchlorates, where our DFT code's match a calculation with all the electrons."}, "notes": ["Sites are numbered by element in the order of the structure's list, and are given only where an element's atoms differ by 0.05 e or more.", "A Bader charge is not an oxidation state: in a salt it's usually smaller, and in an alloy it also counts how the atoms share the space.", "Our own script averages the atoms' charges, and gives any maximum of the density on a bond between two like atoms of a non-metal or metalloid to those atoms.", "The values leave out spin–orbit coupling.", "The remaining notes are on the crystal's structure and ground state.", "The gap in r²SCAN is typically 20 to 30% too narrow, by our tests."], "structure": {"cell": {"a": 17.502, "b": 4.238, "c": 8.222, "beta": 101.76}, "sites": [["Na", "2a", 0, 0, 0], ["Li", "2c", 0, 0, 0.5], ["Li", "4i", 0.3407, 0, 0.1647], ["Th", "4i", 0.3442, 0, 0.6808], ["Se", "4i", 0.1681, 0, 0.5757], ["Se", "4i", 0.1748, 0, 0.0893], ["Se", "4i", 0.4954, 0, 0.2603]], "relaxed_in": "r²SCAN", "starting_structure": "a calculated one from the Alexandria database"}, "values": {"mean_charges_e": {"Na": 0.85, "Li": 0.91, "Th": 2.22, "Se": -1.34}, "charges_of_unlike_sites_e": {"Se1": -1.3, "Se2": -1.34, "Se3": -1.37}, "mean_basin_volumes_Å3": {"Na": 9.4, "Li": 4.3, "Th": 22.0, "Se": 38.7}}, "ground_state": {"method": "r²SCAN", "program": "our DFT code", "energy_above_hull_meV_per_atom": 43, "magnetic_order": "none"}, "run_times": {"this_property": ["Our DFT code, r²SCAN single point with Bader charges (12 atoms, 162 k-points): 6 s on 16 vCPUs (Intel Xeon)."]}}